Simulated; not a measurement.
{"formula": "Sr2PtP2", "space_group": "C2/m", "property": "band gap", "method": {"name": "HSE06, without phonons or spin–orbit coupling, but for the values that name the coupling", "program": "dft", "known_error": "In our tests HSE06 closed several narrow gaps, of up to 0.3 eV, and an optical one of 0.75 eV. A zero can also be false where the real crystal has a lower symmetry."}, "values": {"band_gap_eV": 0.0, "band_gap_with_spin_orbit_eV": 0.0}, "structure": {"cell": {"a": 11.399, "b": 4.088, "c": 10.798, "beta": 108.96}, "sites": [["Sr", "4i", 0.0876, 0, 0.4028], ["Sr", "4i", 0.2986, 0, 0.8563], ["Pt", "4i", 0.4305, 0, 0.1748], ["P", "4i", 0.0363, 0, 0.9141], ["P", "4i", 0.3458, 0, 0.3523]], "relaxed_in": "r²SCAN", "starting_structure": "a calculated one from the Alexandria database"}, "ground_state": {"method": "r²SCAN", "program": "dft", "energy_above_hull_meV_per_atom": 48, "band_gap_eV": 0.0, "band_gap_with_spin_orbit_eV": 0.0, "magnetic_order": "none"}, "notes_on_the_results": {"notes": ["When HSE06 is made self-consistent with spin–orbit coupling, there is still no gap."]}, "run_times": {"this_property": ["HSE06 single point with band energies (10 atoms, 100 k-points, bands at 8 k-points): 27 s on 16 vCPUs (AMD EPYC).", "r²SCAN+SOC single point with band energies (10 atoms, 135 k-points, with a search for the band edges over many further k-points): 19 s on 16 vCPUs (AMD EPYC).", "HSE06+SOC single point with band energies (10 atoms, 100 k-points, bands at 4 k-points): 2.9 min on 32 vCPUs (AMD EPYC).", "Together these used 1.7 vCPU-hours."]}}